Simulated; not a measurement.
{"formula": "Ag2Si2O5", "space_group": "Pbcn", "property": "Seebeck coefficient against doping and temperature", "of": {"carriers": "holes"}, "method": {"name": "Boltzmann equation at a constant relaxation time, on HSE06's bands with spin–orbit coupling, as our own script fitted them to its levels and r²SCAN's", "program": "The DFT code and BoltzTraP2 26.3.1", "known_error": "In our only tests with gaps over 1 eV in r²SCAN, on three oxides and TiCoSb, whose gaps reach 2.2 eV, it fell short of all 14 measured coefficients, typically by a third. Our checks add no k-points between the lines that a note describes, so a value can occasionally be off by several times what they show, above all where many bands cross near an edge, as in a supercell."}, "notes": ["Each mass is that of one parabolic band with as many holes and the same conductivity or Seebeck coefficient.", "The values without an axis are for grains of all orientations side by side.", "While one sign of carrier conducts, the coefficient depends on how the relaxation time changes with energy, and not on its length. The second set of values has scattering in proportion to the density of states, which in doped crystals missed measurements by more, nearly always falling short, and sometimes had the wrong sign.", "Doping only moves the Fermi level in the static crystal's bands, which is crude at 10²¹ per cm³. Phonon drag and polarons are left out, and whether the crystal can be so doped or so heated isn't calculated.", "The remaining notes are on the crystal's structure and ground state.", "r²SCAN puts Cu's and Ag's filled d levels too high, so such a compound's gap is typically 0.8 to 1.5 eV too narrow, and can close."], "caution": "Some of these results are doubtful; see the notes after them.", "values": {"net_doping_per_cm3": [1e+18, 1e+19, 1e+20, 1e+21], "seebeck_coefficient_microvolt_per_K": {"300 K": [690, 492, 298, 130], "600 K": [771, 572, 375, 181], "900 K": [803, 604, 406, 208]}, "seebeck_coefficient_with_scattering_by_density_of_states_microvolt_per_K": {"300 K": [631, 433, 240, 89], "600 K": [725, 527, 330, 143], "900 K": [768, 569, 371, 176]}, "seebeck_coefficient_by_axis_microvolt_per_K": {"a": {"300 K": [696, 498, 302, 123], "600 K": [756, 558, 359, 160], "900 K": [780, 582, 383, 182]}, "b": {"300 K": [710, 512, 318, 146], "600 K": [789, 591, 393, 197], "900 K": [818, 619, 421, 222]}, "c": {"300 K": [null, null, null, null], "600 K": [null, null, null, null], "900 K": [null, null, null, null]}}, "conductivity_over_relaxation_time_1e18_per_ohm_m_s": {"300 K": [0.0073, 0.073, 0.71, 6.3], "600 K": [0.0057, 0.057, 0.57, 5.2], "900 K": [0.0045, 0.045, 0.44, 4.1]}, "conductivity_over_relaxation_time_by_axis_1e18_per_ohm_m_s": {"a": {"300 K": [0.0076, 0.076, 0.75, 6.8], "600 K": [0.0058, 0.058, 0.57, 5.1], "900 K": [0.0041, 0.041, 0.41, 3.6]}, "b": {"300 K": [0.0099, 0.099, 0.98, 9.7], "600 K": [0.0091, 0.091, 0.9, 8.8], "900 K": [0.0076, 0.076, 0.76, 7.3]}, "c": {"300 K": [null, null, null, null], "600 K": [null, null, null, null], "900 K": [null, null, null, null]}}, "fermi_level_below_the_valence_band_top_eV": {"300 K": [-0.15, -0.09, -0.02, 0.06], "600 K": [-0.35, -0.23, -0.11, 0.03], "900 K": [-0.58, -0.4, -0.22, -0.03]}, "conductivity_mass_in_electron_masses": {"300 K": [3.9, 3.9, 4.0, 4.5], "600 K": [4.9, 4.9, 5.0, 5.4], "900 K": [6.3, 6.3, 6.4, 6.9]}, "seebeck_mass_in_electron_masses": {"300 K": [4.6, 4.6, 4.7, 5.0], "600 K": [4.3, 4.3, 4.3, 4.0], "900 K": [3.7, 3.7, 3.6, 3.4]}, "highest_power_factor_over_relaxation_time_1e10_W_per_m_K2_s": {"300 K": 11, "600 K": 17, "900 K": 18}, "doping_at_that_power_factor_per_cm3": {"300 K": 9e+20, "600 K": 1e+21, "900 K": 1e+21}, "seebeck_coefficient_at_that_power_factor_microvolt_per_K": {"300 K": 139, "600 K": 181, "900 K": 208}, "gap_of_these_bands_eV": 2.83}, "structure": {"cell": {"a": 6.337, "b": 4.922, "c": 16.201}, "sites": [["Ag", "8d", 0.1163, 0.2285, 0.0384], ["Si", "8d", 0.1076, 0.2352, 0.8381], ["O", "4c", 0, 0.7037, 0.25], ["O", "8d", 0.0453, 0.3041, 0.586], ["O", "8d", 0.1751, 0.0855, 0.3434]], "relaxed_in": "r²SCAN", "starting_structure": "a calculated one from the Materials Cloud three-dimensional crystals database, as copied in the data set Massive Atomic Diversity"}, "ground_state": {"method": "r²SCAN", "program": "dft", "energy_above_hull_meV_per_atom": 40, "magnetic_order": "none"}, "notes_on_the_results": {"notes": ["The bands are r²SCAN's, corrected by a fit to HSE06's own levels at 35 k-points. Near the edges the fit misses a point that is left out of it by about 2 meV, on average.", "The bands have a gap of 2.83 eV, against a gap of 1.64 eV in r²SCAN with spin–orbit coupling.", "The sums count the calculated bands' states within 1.2 eV of the band edges, with BoltzTraP2's limit on the Fermi function's argument (fd._FD_XMAX) set to 60. For the second set, our script finds the mean squared velocity at each energy in bins of 0.005 meV, on up to eight randomly shifted k-meshes.", "BoltzTraP2 interpolated the bands from 396 k-points that symmetry leaves distinct, and misses further points near the edges by about 1 meV. The crystal's lattice planes lie up to 16.2 Å apart, so each k-point near a band edge was put on a line of 16 across the zone, at right angles to those planes. As a check, the sums were repeated with lines of half as many, and with a Fourier series that is smoother from one line to the next, each time with other random shifts. That changes the given tables of Seebeck coefficients and conductivities by 5% or less, with a coefficient's size taken as at least 86 μV/K and at most 500. Any that it changes by over 5%, or doesn't give, is null, as is an axis's coefficient wherever its conductivity is. So is any mass or power factor that rests on one, or itself changes by over 10%, or whose best doping isn't settled.", "The highest power factor is sought among the dopings of 10¹⁷ to 10²¹ per cm³ that give the coefficient the carriers' own sign, and leave the Fermi level within 0.5 eV of the gap. At 600 and 900 K it is still rising at one of those limits."]}, "run_times": {"this_property": ["r²SCAN+SOC single point with band energies, 7 runs (36 atoms, 24 k-points): from 25 s (bands at 5 k-points) to 2.1 min (bands at 37 k-points) on 16 vCPUs (Intel Xeon), summing to 7.0 min.", "Gaussian-process model of a hybrid's correction to the bands, 3 runs: 1 to 3 s each on 4 vCPUs, summing to 5 s.", "HSE06+SOC single point with band energies, 5 runs (36 atoms, 8 k-points, bands at 6 k-points, light settings): 86 s to 4.3 min each on 32 vCPUs, summing to 12 min.", "r²SCAN+SOC single point with band energies, 6 runs (36 atoms, 24 k-points): from 67 s (bands at 49 k-points) to 4.1 min (bands at 50 k-points) on 16 vCPUs (Intel Xeon), summing to 15 min.", "BoltzTraP2, band interpolation and Boltzmann transport, 3 runs (36 atoms, 22 bands): from 16 s (214 irreducible k-points) to 32 s (396 irreducible k-points) on 4 vCPUs (AMD EPYC), summing to 73 s.", "Together these used 12 vCPU-hours."]}}